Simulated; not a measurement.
{"series": "Exchange of hydroxide, oxide or water for H₂O₂, to give M(IV) with 3 × peroxide, at a net charge of −2", "what_changes": "the element M", "about": "These values are gathered from the members' own records, and the series may have further members that aren't given here. A pair of members is compared in the methods that have both. The methods disagree on it if two put it in opposite orders, each by more than any stated margin, and it's otherwise too close to tell if one is within that margin. Signs are counted likewise. A percentage is null where the mean size is within the margin. Agreement between methods doesn't show that they're right.", "quantities": [{"quantity": "log₁₀ K of exchange, with 12 outer waters", "methods_and_checks": ["Single points in def2-TZVPD and SMD water, with any CCSD(T) in a local approximation (DLPNO) and near its basis limit, on B3LYP-D4's structures and vibrations of the lowest forms that a learned potential proposed, at 25 °C. Any CCSD(T) has ωB97M-V's outer waters. All methods share their arrangements, which scatter by about 6 kJ/mol a solute, so small differences between members may be chance. We found too few measured constants of this sort to check it. As a rough guide, this is the check of our binding constants. Against 553 binding constants that were measured, or follow from measured constants, ωB97M-V's values with 12 outer waters were 2.5 powers of ten off on average (50% of their mean size), with a mean error of +1.8."], "members": [{"member": "Ge", "note": "[Ge(HO₂)₂(OH)₄]²⁻ + H₂O₂ ⇌ [Ge(HO₂)₃(OH)₃]²⁻ + H₂O.", "ωB97M-V": -1.4, "PBE0-D3(BJ)": -0.9, "r²SCAN-D4": -2.0, "CCSD(T)": -1.0}, {"member": "Sn", "note": "[Sn(HO₂)₂(OH)₄]²⁻ + H₂O₂ ⇌ [Sn(HO₂)₃(OH)₃]²⁻ + H₂O.", "ωB97M-V": 1.9, "PBE0-D3(BJ)": 3.1, "r²SCAN-D4": 2.6, "CCSD(T)": 2.2}, {"member": "Hf", "note": "[Hf(HO₂)(O₂)(OH)₃(H₂O)]²⁻ + H₂O₂ ⇌ [Hf(HO₂)₂(O₂)(OH)₂]²⁻ + 2 H₂O.", "ωB97M-V": 1.8, "PBE0-D3(BJ)": 3.9, "r²SCAN-D4": 3.3, "CCSD(T)": 3.1}], "agreement": {"margin": 0.5, "all methods": {"on_each_member's_sign": {"agree": 3, "disagree": 0}, "on_each_pair's_order": {"agree": 2, "disagree": 0, "too_close_to_tell": 1}}, "PBE0-D3(BJ) against ωB97M-V": {"on_each_member's_sign": {"agree": 3, "disagree": 0}, "on_each_pair's_order": {"agree": 2, "disagree": 0, "too_close_to_tell": 1}, "mean_difference": 1.27, "mean_absolute_difference_as_percent_of_the_mean_size": 74.5, "mean_absolute_difference_in_changes_between_members_as_percent_of_their_mean_size": 48.5}, "r²SCAN-D4 against ωB97M-V": {"on_each_member's_sign": {"agree": 3, "disagree": 0}, "on_each_pair's_order": {"agree": 2, "disagree": 0, "too_close_to_tell": 1}, "mean_difference": 0.533, "mean_absolute_difference_as_percent_of_the_mean_size": 54.9, "mean_absolute_difference_in_changes_between_members_as_percent_of_their_mean_size": 63.6}, "CCSD(T) against ωB97M-V": {"on_each_member's_sign": {"agree": 3, "disagree": 0}, "on_each_pair's_order": {"agree": 2, "disagree": 0, "too_close_to_tell": 1}, "mean_difference": 0.667, "mean_absolute_difference_as_percent_of_the_mean_size": 39.2, "mean_absolute_difference_in_changes_between_members_as_percent_of_their_mean_size": 30.3}}}, {"quantity": "log₁₀ K of exchange, with no outer waters", "methods_and_checks": ["Single points in def2-TZVPD and SMD water, with any CCSD(T) in a local approximation (DLPNO) and near its basis limit, on B3LYP-D4's structures and vibrations of the lowest forms that a learned potential proposed, at 25 °C. Each species' form was chosen by ωB97M-V, allowing for outer waters, and so needn't be its lowest without them, or in another method. We found too few measured constants of this sort to check it. As a rough guide, this is the check of our binding constants. Against 553 binding constants that were measured, or follow from measured constants, ωB97M-V's values with no outer waters were 9.3 powers of ten off on average (185% of their mean size), with a mean error of +9.3."], "members": [{"member": "Ge", "note": "[Ge(HO₂)₂(OH)₄]²⁻ + H₂O₂ ⇌ [Ge(HO₂)₃(OH)₃]²⁻ + H₂O.", "ωB97M-V": 1.1, "PBE0-D3(BJ)": 1.0, "r²SCAN-D4": 1.8, "LC-ωPBE-D3(BJ)": 0.8, "CCSD(T)": 1.4}, {"member": "Sn", "note": "[Sn(HO₂)₂(OH)₄]²⁻ + H₂O₂ ⇌ [Sn(HO₂)₃(OH)₃]²⁻ + H₂O.", "ωB97M-V": 0.3, "PBE0-D3(BJ)": 0.6, "r²SCAN-D4": 1.4, "LC-ωPBE-D3(BJ)": 0.1, "CCSD(T)": 0.5}, {"member": "Hf", "note": "[Hf(HO₂)(O₂)(OH)₃(H₂O)]²⁻ + H₂O₂ ⇌ [Hf(HO₂)₂(O₂)(OH)₂]²⁻ + 2 H₂O.", "ωB97M-V": 3.3, "PBE0-D3(BJ)": 4.0, "r²SCAN-D4": 3.8, "LC-ωPBE-D3(BJ)": 3.6, "CCSD(T)": 4.6}], "agreement": {"margin": 0.5, "all methods": {"on_each_member's_sign": {"agree": 2, "disagree": 0, "too_close_to_tell": 1}, "on_each_pair's_order": {"agree": 2, "disagree": 0, "too_close_to_tell": 1}}, "PBE0-D3(BJ) against ωB97M-V": {"on_each_member's_sign": {"agree": 2, "disagree": 0, "too_close_to_tell": 1}, "on_each_pair's_order": {"agree": 2, "disagree": 0, "too_close_to_tell": 1}, "mean_difference": 0.3, "mean_absolute_difference_as_percent_of_the_mean_size": 23.4, "mean_absolute_difference_in_changes_between_members_as_percent_of_their_mean_size": 26.7}, "r²SCAN-D4 against ωB97M-V": {"on_each_member's_sign": {"agree": 2, "disagree": 0, "too_close_to_tell": 1}, "on_each_pair's_order": {"agree": 2, "disagree": 0, "too_close_to_tell": 1}, "mean_difference": 0.767, "mean_absolute_difference_as_percent_of_the_mean_size": 48.9, "mean_absolute_difference_in_changes_between_members_as_percent_of_their_mean_size": 20.0}, "LC-ωPBE-D3(BJ) against ωB97M-V": {"on_each_member's_sign": {"agree": 2, "disagree": 0, "too_close_to_tell": 1}, "on_each_pair's_order": {"agree": 3, "disagree": 0}, "mean_difference": -0.0667, "mean_absolute_difference_as_percent_of_the_mean_size": 17.0, "mean_absolute_difference_in_changes_between_members_as_percent_of_their_mean_size": 20.0}, "CCSD(T) against ωB97M-V": {"on_each_member's_sign": {"agree": 2, "disagree": 0, "too_close_to_tell": 1}, "on_each_pair's_order": {"agree": 3, "disagree": 0}, "mean_difference": 0.6, "mean_absolute_difference_as_percent_of_the_mean_size": 38.3, "mean_absolute_difference_in_changes_between_members_as_percent_of_their_mean_size": 36.7}}}, {"quantity": "the product's shortest bond from the centre to that ligand, in Å", "methods_and_checks": ["B3LYP-D4 in C-PCM water, with no outer waters. Each species' form was chosen by ωB97M-V, allowing for outer waters, and so needn't be its lowest without them, or in another method."], "members": [{"member": "Ge", "note": "In [Ge(HO₂)₃(OH)₃]²⁻.", "B3LYP-D4": 1.926}, {"member": "Sn", "note": "In [Sn(HO₂)₃(OH)₃]²⁻.", "B3LYP-D4": 2.12}, {"member": "Hf", "note": "In [Hf(HO₂)₂(O₂)(OH)₂]²⁻.", "B3LYP-D4": 2.067}]}]}